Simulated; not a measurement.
{"series": "on several surfaces: first ZrCp(NMe₂)₃ binds at X–H and loses NMe₂ as HNMe₂; then the grafted group loses NMe₂ as HNMe₂ to another X–H; and in this step the grafted group loses NMe₂ as HNMe₂ to another X–H", "what_changes": "the surface", "about": "These values are gathered from the members' own records, and the series may have further members that aren't given here. A pair of members is compared in the methods that have both. The methods disagree on it if two put it in opposite orders, each by more than any stated margin, and it's otherwise too close to tell if one is within that margin. Signs are counted likewise. A percentage is null where the mean size is within the margin. Agreement between methods doesn't show that they're right.", "quantities": [{"quantity": "the barrier from the lowest earlier minimum on the surface to the saddle, in eV", "methods_and_checks": ["Plane-wave PAW DFT on slabs in the DFT code, with no zero-point terms. A learned potential proposed the structures, r²SCAN+rVV10 converged them, and any other method is a single point on those. This sort of step missed our check against measurements. Against 4 measured apparent activation energies, of silanes with silica's OH and of water with Al–CH₃, with zero-point terms added, r²SCAN+rVV10 was off by 0.27 eV on average (31% of their mean size), and too low in 2. On the same structures the error was 0.26 eV (30%) in HSE06-D3(BJ), 0.28 eV (33%) in rev-vdW-DF2, 0.48 eV (56%) in RPBE. Of 5 differences over 0.3 eV between those cases, r²SCAN+rVV10 had the right sign in 3, and was off by 0.45 eV (55%) on average. One reference was measured in supercritical CO₂, and one is our slope through two measured rates. No barrier of a metal precursor, or on a nitride, was checked. As a rough test of energies, one molecule's ligand exchanges in r²SCAN+rVV10 released this share of a whole cycle's measured heat, which includes the film's condensation: 72% for Al₂O₃. RPBE has no dispersion term, so can put a state that dispersion binds, as it does a large adsorbed molecule, far too high. The methods' agreement is therefore also counted without it."], "members": [{"member": "amorphous SiO₂ with 4.1 OH per nm²", "note": "Its own record lists a doubt. Its step draws two distant sites together, and its energies may be far lower at a closer pair. Its first exchange was kept to paired silanols, and so may be at another site than that exchange's own record has. It lies at whichever site of one amorphous patch its own search chose, so a difference from another member can be that of their sites.", "r²SCAN+rVV10": 0.19, "HSE06-D3(BJ)": 0.26, "rev-vdW-DF2": 0.17, "RPBE": 0.19, "ωB97M-V": 0.3}, {"member": "hydroxylated monoclinic ZrO₂(-111), with 4.5 bridging OH per nm²", "r²SCAN+rVV10": 1.09, "HSE06-D3(BJ)": 1.12, "rev-vdW-DF2": 1.03, "RPBE": 1.01, "ωB97M-V": 1.27}], "agreement": {"margin": 0.03, "all methods but RPBE": {"on_each_member's_sign": {"agree": 2, "disagree": 0}, "on_each_pair's_order": {"agree": 1, "disagree": 0}}, "all methods": {"on_each_member's_sign": {"agree": 2, "disagree": 0}, "on_each_pair's_order": {"agree": 1, "disagree": 0}}, "HSE06-D3(BJ) against r²SCAN+rVV10": {"on_each_member's_sign": {"agree": 2, "disagree": 0}, "on_each_pair's_order": {"agree": 1, "disagree": 0}, "mean_difference": 0.05, "mean_absolute_difference_as_percent_of_the_mean_size": 7.8, "mean_absolute_difference_in_changes_between_members_as_percent_of_their_mean_size": 4.4}, "rev-vdW-DF2 against r²SCAN+rVV10": {"on_each_member's_sign": {"agree": 2, "disagree": 0}, "on_each_pair's_order": {"agree": 1, "disagree": 0}, "mean_difference": -0.04, "mean_absolute_difference_as_percent_of_the_mean_size": 6.3, "mean_absolute_difference_in_changes_between_members_as_percent_of_their_mean_size": 4.4}, "ωB97M-V against r²SCAN+rVV10": {"on_each_member's_sign": {"agree": 2, "disagree": 0}, "on_each_pair's_order": {"agree": 1, "disagree": 0}, "mean_difference": 0.145, "mean_absolute_difference_as_percent_of_the_mean_size": 22.7, "mean_absolute_difference_in_changes_between_members_as_percent_of_their_mean_size": 7.8}, "RPBE against r²SCAN+rVV10": {"on_each_member's_sign": {"agree": 2, "disagree": 0}, "on_each_pair's_order": {"agree": 1, "disagree": 0}, "mean_difference": -0.04, "mean_absolute_difference_as_percent_of_the_mean_size": 6.3, "mean_absolute_difference_in_changes_between_members_as_percent_of_their_mean_size": 8.9}}}, {"quantity": "the largest rise on the whole way from the reactants to the products, any desorption included, in eV", "methods_and_checks": ["Plane-wave PAW DFT on slabs in the DFT code, with no zero-point terms. A learned potential proposed the structures, r²SCAN+rVV10 converged them, and any other method is a single point on those. This sort of step missed our check against measurements. Against 4 measured apparent activation energies, of silanes with silica's OH and of water with Al–CH₃, with zero-point terms added, r²SCAN+rVV10 was off by 0.27 eV on average (31% of their mean size), and too low in 2. On the same structures the error was 0.26 eV (30%) in HSE06-D3(BJ), 0.28 eV (33%) in rev-vdW-DF2, 0.48 eV (56%) in RPBE. Of 5 differences over 0.3 eV between those cases, r²SCAN+rVV10 had the right sign in 3, and was off by 0.45 eV (55%) on average. One reference was measured in supercritical CO₂, and one is our slope through two measured rates. No barrier of a metal precursor, or on a nitride, was checked. As a rough test of energies, one molecule's ligand exchanges in r²SCAN+rVV10 released this share of a whole cycle's measured heat, which includes the film's condensation: 72% for Al₂O₃. RPBE has no dispersion term, so can put a state that dispersion binds, as it does a large adsorbed molecule, far too high. The methods' agreement is therefore also counted without it."], "members": [{"member": "amorphous SiO₂ with 4.1 OH per nm²", "note": "Its own record lists a doubt. Its step draws two distant sites together, and its energies may be far lower at a closer pair. Its first exchange was kept to paired silanols, and so may be at another site than that exchange's own record has. It lies at whichever site of one amorphous patch its own search chose, so a difference from another member can be that of their sites.", "r²SCAN+rVV10": 0.63, "HSE06-D3(BJ)": 0.55, "rev-vdW-DF2": 0.56, "RPBE": 0.19, "ωB97M-V": 0.61}, {"member": "hydroxylated monoclinic ZrO₂(-111), with 4.5 bridging OH per nm²", "r²SCAN+rVV10": 1.47, "HSE06-D3(BJ)": 1.45, "rev-vdW-DF2": 1.23, "RPBE": 1.01, "ωB97M-V": 1.62}], "agreement": {"margin": 0.03, "all methods but RPBE": {"on_each_member's_sign": {"agree": 2, "disagree": 0}, "on_each_pair's_order": {"agree": 1, "disagree": 0}}, "all methods": {"on_each_member's_sign": {"agree": 2, "disagree": 0}, "on_each_pair's_order": {"agree": 1, "disagree": 0}}, "HSE06-D3(BJ) against r²SCAN+rVV10": {"on_each_member's_sign": {"agree": 2, "disagree": 0}, "on_each_pair's_order": {"agree": 1, "disagree": 0}, "mean_difference": -0.05, "mean_absolute_difference_as_percent_of_the_mean_size": 4.8, "mean_absolute_difference_in_changes_between_members_as_percent_of_their_mean_size": 7.1}, "rev-vdW-DF2 against r²SCAN+rVV10": {"on_each_member's_sign": {"agree": 2, "disagree": 0}, "on_each_pair's_order": {"agree": 1, "disagree": 0}, "mean_difference": -0.155, "mean_absolute_difference_as_percent_of_the_mean_size": 14.8, "mean_absolute_difference_in_changes_between_members_as_percent_of_their_mean_size": 20.2}, "ωB97M-V against r²SCAN+rVV10": {"on_each_member's_sign": {"agree": 2, "disagree": 0}, "on_each_pair's_order": {"agree": 1, "disagree": 0}, "mean_difference": 0.065, "mean_absolute_difference_as_percent_of_the_mean_size": 8.1, "mean_absolute_difference_in_changes_between_members_as_percent_of_their_mean_size": 20.2}, "RPBE against r²SCAN+rVV10": {"on_each_member's_sign": {"agree": 2, "disagree": 0}, "on_each_pair's_order": {"agree": 1, "disagree": 0}, "mean_difference": -0.45, "mean_absolute_difference_as_percent_of_the_mean_size": 42.9, "mean_absolute_difference_in_changes_between_members_as_percent_of_their_mean_size": 2.4}}}, {"quantity": "the reaction energy, in eV", "methods_and_checks": ["Plane-wave PAW DFT on slabs in the DFT code, with no zero-point terms. A learned potential proposed the structures, r²SCAN+rVV10 converged them, and any other method is a single point on those. This sort of step missed our check against measurements. Against 4 measured apparent activation energies, of silanes with silica's OH and of water with Al–CH₃, with zero-point terms added, r²SCAN+rVV10 was off by 0.27 eV on average (31% of their mean size), and too low in 2. On the same structures the error was 0.26 eV (30%) in HSE06-D3(BJ), 0.28 eV (33%) in rev-vdW-DF2, 0.48 eV (56%) in RPBE. Of 5 differences over 0.3 eV between those cases, r²SCAN+rVV10 had the right sign in 3, and was off by 0.45 eV (55%) on average. One reference was measured in supercritical CO₂, and one is our slope through two measured rates. No barrier of a metal precursor, or on a nitride, was checked. As a rough test of energies, one molecule's ligand exchanges in r²SCAN+rVV10 released this share of a whole cycle's measured heat, which includes the film's condensation: 72% for Al₂O₃. RPBE has no dispersion term, so can put a state that dispersion binds, as it does a large adsorbed molecule, far too high. The methods' agreement is therefore also counted without it."], "members": [{"member": "amorphous SiO₂ with 4.1 OH per nm²", "note": "Its own record lists a doubt. Its step draws two distant sites together, and its energies may be far lower at a closer pair. Its first exchange was kept to paired silanols, and so may be at another site than that exchange's own record has. It lies at whichever site of one amorphous patch its own search chose, so a difference from another member can be that of their sites.", "r²SCAN+rVV10": 0.24, "HSE06-D3(BJ)": 0.33, "rev-vdW-DF2": 0.29, "RPBE": -0.17, "ωB97M-V": 0.16}, {"member": "hydroxylated monoclinic ZrO₂(-111), with 4.5 bridging OH per nm²", "r²SCAN+rVV10": 1.47, "HSE06-D3(BJ)": 1.45, "rev-vdW-DF2": 1.23, "RPBE": -0.2, "ωB97M-V": 1.62}], "agreement": {"margin": 0.03, "all methods but RPBE": {"on_each_member's_sign": {"agree": 2, "disagree": 0}, "on_each_pair's_order": {"agree": 1, "disagree": 0}}, "all methods": {"on_each_member's_sign": {"agree": 0, "disagree": 2}, "on_each_pair's_order": {"agree": 0, "disagree": 0, "too_close_to_tell": 1}}, "HSE06-D3(BJ) against r²SCAN+rVV10": {"on_each_member's_sign": {"agree": 2, "disagree": 0}, "on_each_pair's_order": {"agree": 1, "disagree": 0}, "mean_difference": 0.035, "mean_absolute_difference_as_percent_of_the_mean_size": 6.4, "mean_absolute_difference_in_changes_between_members_as_percent_of_their_mean_size": 8.9}, "rev-vdW-DF2 against r²SCAN+rVV10": {"on_each_member's_sign": {"agree": 2, "disagree": 0}, "on_each_pair's_order": {"agree": 1, "disagree": 0}, "mean_difference": -0.095, "mean_absolute_difference_as_percent_of_the_mean_size": 17.0, "mean_absolute_difference_in_changes_between_members_as_percent_of_their_mean_size": 23.6}, "ωB97M-V against r²SCAN+rVV10": {"on_each_member's_sign": {"agree": 2, "disagree": 0}, "on_each_pair's_order": {"agree": 1, "disagree": 0}, "mean_difference": 0.035, "mean_absolute_difference_as_percent_of_the_mean_size": 13.5, "mean_absolute_difference_in_changes_between_members_as_percent_of_their_mean_size": 18.7}, "RPBE against r²SCAN+rVV10": {"on_each_member's_sign": {"agree": 0, "disagree": 2}, "on_each_pair's_order": {"agree": 0, "disagree": 0, "too_close_to_tell": 1}, "mean_difference": -1.04, "mean_absolute_difference_as_percent_of_the_mean_size": 121.6, "mean_absolute_difference_in_changes_between_members_as_percent_of_their_mean_size": 102.4}}}]}